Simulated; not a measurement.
{"formula": "Ba4IrAu", "space_group": "I4/mcm", "property": "plasma frequency and Fermi velocity", "method": {"name": "r²SCAN", "program": "The DFT code and BoltzTraP2 26.3.1", "known_error": "In our tests on 28 metals, its plasma frequencies missed the measured ones by 13% in the median and were mostly too high, most of all in the magnets Fe and FeSn, at 1.7 and 2.6 times the measured."}, "notes": ["BoltzTraP2 interpolated the bands from 301 irreducible k-points. The sums over the Fermi surface are at 300 K, without spin–orbit coupling. The plasma frequency is Drude's, unscreened. All electrons are taken to have one mean free path λ, which isn't calculated. Correlations that make electrons heavier are left out."], "structure": {"cell": {"a": 7.72, "c": 15.591}, "sites": [["Ba", "16l", 0.2247, 0.7247, 0.1184], ["Ir", "4d", 0, 0.5, 0], ["Au", "4a", 0, 0, 0.25]], "relaxed_in": "r²SCAN", "starting_structure": "a calculated one from the Alexandria database"}, "values": {"plasma_frequency_eV": 2.32, "rms_fermi_velocity_1e5_m_per_s": 4.1, "resistivity_times_mean_free_path_1e-16_ohm_m2": 39.2, "lowest_plasma_frequency_eV": 2.31, "highest_plasma_frequency_eV": 2.33, "resistivity_times_mean_free_path_along_best_axis_1e-16_ohm_m2": 38.3, "resistivity_times_mean_free_path_along_worst_axis_1e-16_ohm_m2": 39.7}, "ground_state": {"method": "r²SCAN", "program": "dft", "energy_above_hull_meV_per_atom": 27, "magnetic_order": "none"}, "notes_on_the_results": {"notes": ["The plasma frequency is 2.31 eV in the ab plane and 2.33 along c, with a root mean square of 2.32. On their own k-mesh, these sums have 0.47 states per eV and atom at the Fermi level.", "The resistivity times λ is 39.7 × 10⁻¹⁶ Ω m² in the ab plane and 38.3 along c, with a harmonic mean of 39.2."]}, "run_times": {"this_property": ["r²SCAN single point with band energies (12 atoms, 5×5×5 k-mesh, bands at 22 k-points): 37 s on 4 vCPUs (Intel Xeon).", "r²SCAN single point with band energies, 6 runs (12 atoms, 5×5×5 k-mesh): from 17 s (bands at 50 k-points) to 80 s (bands at 320 k-points) on 16 vCPUs (Intel Xeon), summing to 4.1 min.", "BoltzTraP2, band interpolation and Boltzmann transport, 4 runs (12 atoms): from 2 s (8 bands, 50 irreducible k-points) to 3 s (9 bands, 301 irreducible k-points) on 4 vCPUs (AMD EPYC), summing to 11 s.", "Together these used 69 vCPU-minutes."]}}